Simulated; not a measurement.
{"material": "amorphous Al₆₈Ti₂₅Hf₇ oxide", "family": "optical oxide films and glasses", "design": {"base": "Al", "second": "Ti", "second_percent": 25, "third": "Hf", "third_percent": 7, "fourth": null, "fourth_percent": 0}, "nominal_atomic_percent": {"Al": 25.56, "Hf": 2.63, "O": 62.41, "Ti": 9.4}, "method": "One cell of this glass, which learned potentials quenched from the melt and DFT then relaxed. One cell's values scatter about the glass's. Springs kept the hot anions from pairing. So fast a quench leaves more disorder than a real glass has, and the composition may really crystallise or unmix. VASP then calculated the cells in r²SCAN+rVV10 at one k-point, without spin. A cell counts as relaxed if no force is over 0.15 eV/Å. A learned potential proposes how the ions follow a strain or a field, and directions in which it slides are pinned. That can leave one cell's modulus a fifth too high. The moduli are Voigt's averages, an upper bound. Neighbours are counted within 1.32 times the cation's usual distance to its three nearest anions, and their means are over the cations. The mean bond length averages each kind of bond's median. The formation energy is from the elements' crystals and molecules, whose runs had their own cutoff and k-meshes, with no correction. The electrons' responses are plain r²SCAN's. The spectrum is of independent electrons on a finer mesh, with the empty bands raised by HSE06's shift. Tauc's line is fitted where α is 30,000 to 200,000 per cm, and no gap is given where it ends well below the cells' lowest transitions. The index is at 633 nm, from ε∞ in a finite field, with that spectrum's dispersion.", "check_against_measurements": {"summary": "Against measurements on dense films and bulk glasses of oxides and oxynitrides, this method's mean error, and its root-mean-square error in a change, were: density 1% low and 5% (45 cases); Young's modulus 18% low and 21% (29 cases); index 1% high and 3% (34 cases); dielectric constant κ 3% low and 37% (76 cases); Tauc gap 13% low and 23% (31 cases, and 1 with no value). Over amorphous materials of all sorts, they were 1% high and 2% for 50 bond lengths, and 1% high and 13% for 53 coordination numbers. No formation energy or thermal conductivity was compared.", "properties": {"density": {"bar": "met", "least_change_taken_as_resolved": "12%"}, "Young's modulus": {"bar": "missed, with an error in a change of 21% (23% among films), against a bar of 11% and 64% for predicting no change", "least_change_taken_as_resolved": "26%"}, "refractive index": {"bar": "missed, with an error in a change of 4.1% among films, against a bar of 3.5% and 19% for predicting no change", "least_change_taken_as_resolved": "7%"}, "dielectric constant κ": {"bar": "missed, with an error in a change of 37% (45% among films), against a bar of 15% and 90% for predicting no change", "least_change_taken_as_resolved": "57%"}, "Tauc gap": {"bar": "missed, with an error in a change of 23%, against a bar of 9% and 39% for predicting no change", "least_change_taken_as_resolved": "26%"}, "mean bond length": {"bar": "missed, with an error in a change of 2.7% among films, against a bar of 2% and 22% for predicting no change", "least_change_taken_as_resolved": "4%"}, "mean coordination number": {"bar": "missed, with an error in a change of 13% (15% among films), against a bar of 10% and 69% for predicting no change", "least_change_taken_as_resolved": "17%"}}}, "atoms_in_the_cell": {"Al": 26, "Hf": 3, "O": 63, "Ti": 9}, "density_g_per_cm3": 4.065, "youngs_modulus_gpa": 157.16, "mean_coordination": 5.0, "mean_bond_length_angstrom": 1.87, "formation_energy_ev_per_atom": -3.289, "static_dielectric_constant": 13.339, "refractive_index": 1.913, "tauc_gap_ev": 4.266, "bulk_modulus_gpa": 135.335, "shear_modulus_gpa": 60.147, "electronic_dielectric_constant": 3.544, "hse06_gap_between_levels_at_gamma_ev": 3.865, "failures": [], "structure_from_the_learned_potential": {"cubic_cell_side_angstrom": 10.309, "positions_angstrom": {"Al": [[5.719, 7.583, 3.633], [5.216, 0.246, 4.127], [3.853, 1.03, 6.975], [9.732, 7.836, 10.245], [7.275, 6.459, 1.379], [5.25, 4.931, 3.206], [9.997, 2.706, 4.418], [6.966, 0.015, 6.33], [4.766, 7.477, 0.383], [8.528, 5.062, 3.594], [3.037, 7.179, 4.593], [6.258, 5.591, 5.921], [1.297, 1.994, 6.938], [6.23, 2.824, 5.696], [2.472, 1.479, 3.984], [3.094, 9.063, 2.46], [0.689, 7.077, 2.307], [0.767, 9.58, 8.672], [2.61, 6.935, 9.195], [7.577, 1.534, 3.007], [7.237, 9.233, 1.77], [6.172, 5.184, 8.967], [3.599, 10.25, 9.853], [3.85, 4.621, 0.392], [1.363, 4.637, 4.026], [0.845, 4.824, 0.868]], "Hf": [[1.385, 2.15, 9.992], [8.662, 2.849, 7.85], [4.907, 8.308, 7.1]], "O": [[8.509, 3.003, 3.469], [7.475, 1.272, 7.414], [3.243, 8.012, 6.119], [1.513, 2.92, 3.805], [0.357, 6.44, 0.595], [7.97, 6.067, 5.281], [1.87, 0.194, 9.679], [6.742, 5.907, 3.033], [3.715, 8.975, 0.778], [4.784, 2.51, 6.658], [8.515, 0.189, 2.286], [10.077, 6.943, 6.469], [8.296, 1.8, 9.684], [5.773, 7.335, 5.466], [8.329, 4.95, 1.58], [2.52, 1.157, 5.721], [9.475, 6.689, 3.277], [5.86, 7.894, 1.764], [0.054, 8.794, 4.407], [4.307, 6.335, 3.611], [4.14, 10.08, 8.197], [3.335, 6.305, 0.453], [0.767, 10.273, 7.085], [4.052, 1.437, 0.455], [8.438, 9.504, 5.778], [6.003, 6.071, 0.163], [10.272, 0.967, 4.009], [4.293, 7.551, 8.896], [2.273, 5.593, 8.095], [4.593, 3.941, 1.875], [8.899, 6.905, 8.934], [1.83, 3.729, 6.474], [4.626, 4.28, 9.126], [6.832, 2.534, 1.6], [4.211, 1.672, 3.558], [8.253, 7.868, 1.019], [7.349, 8.488, 3.63], [5.171, 10.2, 5.912], [2.26, 3.9, 0.25], [2.139, 0.16, 2.863], [7.605, 4.174, 9.289], [6.771, 1.333, 4.752], [10.092, 3.554, 0.321], [6.649, 6.193, 7.616], [6.721, 9.913, 0.123], [0.447, 1.333, 1.228], [6.061, 0.403, 2.536], [4.426, 9.001, 3.663], [9.899, 2.091, 6.099], [2.163, 7.733, 3.111], [0.256, 2.208, 8.42], [4.559, 5.106, 6.566], [9.791, 4.668, 7.557], [1.99, 5.847, 5.099], [10.016, 4.504, 4.607], [7.312, 3.835, 6.628], [2.777, 2.111, 8.127], [6.767, 9.217, 7.753], [0.348, 8.706, 1.476], [9.419, 9.494, 9.338], [1.34, 5.306, 2.464], [5.864, 4.155, 4.611], [1.246, 7.979, 9.064]], "Ti": [[10.103, 10.186, 5.523], [1.008, 5.486, 6.732], [3.582, 3.979, 7.43], [7.727, 0.008, 9.084], [8.246, 3.39, 0.529], [8.762, 7.764, 4.626], [0.137, 0.015, 2.312], [5.055, 1.964, 1.809], [8.662, 6.161, 7.417]]}}, "structure_relaxed_by_dft": {"cubic_cell_side_angstrom": 10.301, "positions_angstrom": {"Al": [[5.708, 7.577, 3.62], [5.225, 0.236, 4.121], [3.861, 1.02, 6.978], [9.734, 7.844, 10.245], [7.268, 6.46, 1.37], [5.238, 4.928, 3.199], [9.985, 2.703, 4.419], [6.969, 0.013, 6.328], [4.759, 7.478, 0.378], [8.529, 5.056, 3.59], [3.029, 7.171, 4.597], [6.267, 5.562, 5.913], [1.295, 1.981, 6.938], [6.227, 2.821, 5.69], [2.483, 1.468, 3.997], [3.079, 9.057, 2.463], [0.686, 7.072, 2.31], [0.76, 9.583, 8.672], [2.597, 6.936, 9.187], [7.578, 1.535, 2.999], [7.218, 9.235, 1.751], [6.168, 5.174, 8.954], [3.6, 10.245, 9.849], [3.849, 4.624, 0.385], [1.379, 4.622, 4.032], [0.841, 4.821, 0.867]], "Hf": [[1.403, 2.16, 9.976], [8.665, 2.846, 7.846], [4.931, 8.278, 7.093]], "O": [[8.5, 3.014, 3.463], [7.474, 1.275, 7.406], [3.254, 8.013, 6.114], [1.51, 2.898, 3.819], [0.352, 6.438, 0.601], [7.975, 6.041, 5.25], [1.87, 0.197, 9.673], [6.727, 5.905, 3.018], [3.704, 8.972, 0.786], [4.783, 2.5, 6.647], [8.506, 0.194, 2.252], [10.075, 6.924, 6.477], [8.285, 1.805, 9.68], [5.796, 7.32, 5.45], [8.328, 4.95, 1.571], [2.524, 1.15, 5.729], [9.463, 6.689, 3.273], [5.856, 7.885, 1.754], [0.055, 8.762, 4.42], [4.297, 6.328, 3.618], [4.157, 10.07, 8.195], [3.331, 6.308, 0.453], [0.76, 10.28, 7.085], [4.025, 1.448, 0.464], [8.428, 9.481, 5.765], [6.002, 6.072, 0.151], [10.207, 0.956, 4.005], [4.283, 7.549, 8.887], [2.264, 5.581, 8.099], [4.59, 3.941, 1.867], [8.891, 6.902, 8.942], [1.839, 3.716, 6.48], [4.63, 4.266, 9.12], [6.827, 2.537, 1.598], [4.213, 1.66, 3.553], [8.247, 7.873, 1.018], [7.332, 8.498, 3.612], [5.184, 10.179, 5.903], [2.262, 3.903, 0.265], [2.116, 0.147, 2.896], [7.611, 4.179, 9.264], [6.776, 1.334, 4.745], [10.088, 3.559, 0.287], [6.636, 6.199, 7.606], [6.672, 9.915, 0.11], [0.469, 1.364, 1.241], [6.062, 0.412, 2.529], [4.427, 8.994, 3.649], [9.893, 2.097, 6.098], [2.157, 7.721, 3.116], [0.254, 2.202, 8.414], [4.567, 5.101, 6.566], [9.781, 4.663, 7.551], [1.994, 5.835, 5.108], [10.023, 4.501, 4.611], [7.3, 3.849, 6.617], [2.787, 2.11, 8.13], [6.776, 9.206, 7.749], [0.356, 8.708, 1.478], [9.405, 9.497, 9.339], [1.324, 5.292, 2.47], [5.847, 4.138, 4.596], [1.226, 7.977, 9.064]], "Ti": [[10.1, 10.163, 5.514], [1.004, 5.476, 6.731], [3.579, 3.964, 7.425], [7.711, 0.013, 9.079], [8.248, 3.394, 0.522], [8.725, 7.757, 4.614], [0.132, 0.031, 2.297], [5.047, 1.973, 1.808], [8.652, 6.159, 7.429]]}}, "run_times": ["melt and quench on the learned potential PET-MAD-S 1.6 (with VASP's single points, to correct its pressure), 6 runs (101 to 104 atoms): 6,626 to 7,128 s each on 4 vCPUs (AMD EPYC).", "r²SCAN+rVV10 relaxation in VASP, 6 runs (101 to 104 atoms): 387 to 1,694 s each on 16 vCPUs (AMD EPYC).", "r²SCAN response to a field in VASP, 4 runs (101 to 104 atoms): 591 to 1,176 s each on 16 vCPUs (AMD EPYC, Intel Xeon).", "r²SCAN+rVV10 force constants in VASP, 4 runs (101 to 104 atoms): 443 to 758 s each on 16 vCPUs (AMD EPYC, Intel Xeon).", "r²SCAN+rVV10 elastic constants in VASP, 6 runs (101 to 104 atoms): 734 to 1,424 s each on 16 vCPUs (AMD EPYC, Intel Xeon).", "HSE06 levels in VASP, 4 runs (101 to 104 atoms): 191 to 218 s each on 16 vCPUs (AMD EPYC).", "r²SCAN optical spectrum in VASP, 4 runs (101 to 104 atoms): 440 to 710 s each on 16 vCPUs (AMD EPYC, Intel Xeon)."]}